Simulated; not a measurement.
{"formula": "NbBr3Cl", "space_group": "C2/m", "property": "spin–orbit splittings at the band edges", "method": {"name": "r²SCAN with spin–orbit coupling", "program": "dft", "known_error": "In our tests on 11 semiconductors with no atom heavier than tellurium, r²SCAN's split-off energies were typically 5% under the measured ones (in Carrier and Wei, arXiv:cond-mat/0403409), while its gaps are usually too narrow, and its spin splittings have had only one test against measurement (Sakano et al., arXiv:1205.3005)."}, "notes": ["The bands, and so the gap, were made self-consistent with spin–orbit coupling, with no atom moved.", "The crystal has an inversion, which with time reversal keeps every level twofold, so no band's spins are split.", "Coordinates of k are in the reciprocal axes of the conventional cell."], "caution": "The crystal's structure or ground state is in some doubt; see the notes after the results.", "structure": {"cell": {"a": 12.173, "b": 7.049, "c": 8.601, "beta": 131.71}, "sites": [["Nb", "4g", 0, 0.2136, 0], ["Br", "4i", 0.3045, 0, 0.8424], ["Br", "8j", 0.0346, 0.2467, 0.3153], ["Cl", "4i", 0.2084, 0, 0.1682]], "relaxed_in": "r²SCAN+rVV10", "starting_structure": "a calculated one from the Open Quantum Materials Database"}, "values": {"r²SCAN_gap_without_the_coupling_eV": 1.07, "r²SCAN_gap_with_the_coupling_eV": 1.06, "valence_top_at": "near k = (0.58, 0.17, −0.67)", "conduction_bottom_at": "Γ", "valence_spin_splitting_meV": 0, "valence_spin_splitting_coefficient_α_eV_Å": 0, "conduction_spin_splitting_meV": 0, "conduction_spin_splitting_coefficient_α_eV_Å": 0}, "ground_state": {"method": "r²SCAN+rVV10", "program": "dft", "energy_above_hull_meV_per_atom": 14, "magnetic_order": "none"}, "notes_on_the_results": {"notes": ["Without the coupling, neither edge is a threefold level that lies clear of the other bands, so no split-off energy is given.", "The remaining notes are on the crystal's structure and ground state.", "At its size, the gap in r²SCAN+rVV10 is typically 20 to 40% too narrow, by our tests, and can be under half the real one."]}, "run_times": {"this_property": ["r²SCAN single point, 2 runs (10 atoms): 7 s (32 k-points) and 16 s (135 k-points) on 4 vCPUs (Intel Xeon).", "r²SCAN single point with band energies (10 atoms, 32 k-points, bands at 76 k-points): 11 s on 16 vCPUs (Intel Xeon).", "r²SCAN single point with band energies, 2 runs (10 atoms, 32 k-points): 11 s (bands at 11 k-points) and 15 s (bands at 27 k-points) on 4 vCPUs (Intel Xeon).", "r²SCAN+SOC single point with band energies (10 atoms, 32 k-points, with a search for the band edges over many further k-points): 20 s on 16 vCPUs (Intel Xeon).", "Together these used 12 vCPU-minutes."]}}